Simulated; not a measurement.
{"formula": "KErO2", "space_group": "R-3m", "property": "phonon spectrum", "method": {"name": "harmonic phonons by finite displacements in r²SCAN", "program": "Our DFT code for the forces and phonopy 4.13 for the interpolation, with our own scripts for the force constants and sums", "known_error": "In our tests of r²SCAN on insulators without moments, the highest optical frequency at Γ, without any longitudinal shift, was typically 1.3% from the measured one (91 crystals) and the entropy at 298 K 1.2% (62), with nine in ten within about 6 and 4%, but one soft polar mode was 30% too low."}, "notes": ["The force constants are from frozen waves at 8 distinct wavevectors, on a superlattice that is at least 13 Å across.", "The LO–TO splitting is from Born charges and ε∞ found by perturbation theory in our DFT code with r²SCAN.", "The optical frequencies at Γ are without the shift of the longitudinal modes.", "The sums over the modes are given whether or not the crystal survives to each temperature, and leave out anharmonicity and thermal expansion.", "The sums also lack the part of the 4f electrons that are held in the core.", "An instability between the calculated wavevectors could be missed, as could a weak one to a uniform strain.", "The Debye temperature is that of a Debye spectrum with the same mean frequency, and can lie far from the usual one, which rests on the sound waves.", "The dispersion's lines are in the reciprocal axes of the conventional cell, and run from Γ up to the wave that doubles the primitive cell. A point with * is interpolated, which is least sure for the lowest branches, and can make a real mode imaginary. At ζ = 0 the longitudinal modes have their shift for that direction.", "Wavevectors q are in the reciprocal axes of the conventional cell.", "Our tests of these vibrations against measurement had no crystal with a partly filled 4f shell in the core.", "The remaining notes are on the crystal's structure and ground state.", "Er is calculated as trivalent, with its 4f electrons held in the core, so their moment and levels are left out. Its PAW file is pslibrary's, regenerated with an added f projector that was set by agreement with VASP.", "The gap in r²SCAN is usually too narrow, but the 4f levels that are left out, above all Pr's and Tb's, can really lie inside a wide gap, and make the real one narrower still."], "caution": "The crystal's structure or ground state is in some doubt; see the notes after the results.", "values": {"has_imaginary_modes": false, "highest_frequency_cm-1": 534, "optical_frequencies_at_gamma_cm-1": [103, 103, 203, 253, 253, 355, 377, 377, 496], "highest_longitudinal_frequency_at_gamma_cm-1": 529, "frequencies_at_zone_boundary_cm-1": {"q = (0, 0, 3/2)": [45, 45, 96, 97, 97, 210, 255, 255, 376, 376, 504, 505], "q = (0, 1/2, 1)": [95, 110, 120, 152, 184, 220, 316, 317, 352, 357, 398, 523], "q = (1/2, 0, 1/2)": [113, 115, 116, 163, 181, 207, 317, 344, 350, 355, 400, 513]}, "dispersion_cm-1": {"(ζ, 0, 0)": {"ζ = 0": [0, 0, 0, 103, 103, 203, 253, 355, 377, 377, 496, 529], "ζ = 3/8*": [99, 104, 118, 170, 175, 194, 305, 317, 361, 382, 402, 522], "ζ = 3/4": [80, 88, 107, 143, 156, 188, 286, 306, 367, 374, 453, 513], "ζ = 9/8*": [60, 74, 91, 102, 119, 196, 265, 324, 358, 371, 487, 511], "ζ = 3/2": [95, 110, 120, 152, 184, 220, 316, 317, 352, 357, 398, 523]}, "(ζ, ζ, 0)": {"ζ = 0": [0, 0, 0, 103, 103, 203, 253, 355, 377, 377, 496, 529], "ζ = 1/6*": [80, 98, 121, 153, 162, 187, 300, 306, 367, 401, 418, 524], "ζ = 1/4": [101, 132, 148, 165, 169, 195, 306, 335, 368, 384, 391, 507], "ζ = 1/3*": [102, 151, 153, 161, 184, 189, 324, 339, 341, 390, 402, 497], "ζ = 1/2": [95, 110, 120, 152, 184, 220, 316, 317, 352, 357, 398, 523]}, "(0, 0, ζ)": {"ζ = 0": [0, 0, 0, 103, 103, 236, 253, 253, 377, 377, 496, 510], "ζ = 3/8*": [17, 17, 34, 102, 102, 233, 254, 254, 377, 377, 497, 509], "ζ = 3/4*": [31, 31, 64, 100, 100, 224, 254, 254, 376, 376, 500, 508], "ζ = 9/8*": [41, 41, 87, 98, 98, 214, 255, 255, 376, 376, 503, 506], "ζ = 3/2": [45, 45, 96, 97, 97, 210, 255, 255, 376, 376, 504, 505]}}, "density_of_states": {"bin_width_cm-1": 40, "percent_of_modes": [0, 3, 17, 13, 13, 3, 1, 10, 9, 14, 5, 2, 7, 2]}, "mean_frequency_cm-1": 260, "mean_frequency_by_element_cm-1": {"K": 149, "Er": 141, "O": 375}, "debye_temperature_of_the_mean_frequency_K": 499, "widest_gap_cm-1": 17, "branch_groups": [{"branches": 6, "range_cm-1": [0, 236], "kinetic_energy_percent": {"K": 50, "Er": 47}}, {"branches": 6, "range_cm-1": [253, 534], "kinetic_energy_percent": {"O": 97}}], "zero_point_energy_meV_per_atom": 48.4, "vibrational_free_energy_meV_per_atom": {"50 K": 48, "100 K": 46, "200 K": 33, "298 K": 12, "600 K": -95, "1000 K": -293}, "vibrational_entropy_J_per_K_mol_atoms": {"50 K": 1.9, "100 K": 7.0, "200 K": 17.2, "298 K": 25.2, "600 K": 41.2, "1000 K": 53.6}, "isochoric_heat_capacity_J_per_K_mol_atoms": {"50 K": 4.4, "100 K": 10.8, "200 K": 18.4, "298 K": 21.4, "600 K": 24.0, "1000 K": 24.6}, "isochoric_specific_heat_at_298_K_J_per_g_K": 0.359, "mean_on_site_force_constant_N_per_m": {"K": 55, "Er": 246, "O": 139}, "rms_displacement_along_one_axis_at_298_K_Å": {"K": 0.104, "Er": 0.064, "O": 0.077}, "rms_displacement_along_one_axis_at_0_K_Å": {"K": 0.056, "Er": 0.03, "O": 0.056}, "rms_displacement_by_axis_at_298_K_Å": {"K": {"c": 0.094, "perpendicular to c": 0.109}, "Er": {"c": 0.074, "perpendicular to c": 0.059}, "O": {"c": 0.081, "perpendicular to c": 0.075}}}, "structure": {"cell": {"a": 3.409, "c": 18.545}, "sites": [["K", "3a", 0, 0, 0], ["Er", "3b", 0, 0, 0.5], ["O", "6c", 0, 0, 0.2282]], "relaxed_in": "r²SCAN", "starting_structure": "a calculated one from the Materials Project"}, "ground_state": {"method": "r²SCAN", "program": "our DFT code", "energy_above_hull_meV_per_atom": 0, "magnetic_order_without_4f_moments": "none"}, "notes_on_the_results": {"notes": ["The zone's boundary is listed only where a wave doubles the cell. The softest mode there has 88% of its kinetic energy on Er and 12% on O, and moves the atoms mostly perpendicular to c. Er moves furthest.", "The remaining notes are on the crystal's structure and ground state.", "Learned potentials relaxed some other structures of this formula and put them higher, and DFT didn't calculate them, so one may still be lower."]}, "run_times": {"this_property": ["Our DFT code, r²SCAN single point, 34 runs: from 7 s (4 atoms, 256 k-points) to 59 s (16 atoms, 64 k-points) on 4 vCPUs (AMD EPYC), summing to 16 min.", "Our DFT code, r²SCAN DFPT permittivity and Born charges with their ground state (4 atoms, 196 k-points, 256-point k-mesh for the field's response in a reduced basis, 480-point k-mesh for the sum of the electric susceptibility): 1.8 min on 4 vCPUs (AMD EPYC).", "phonopy, phonon spectrum and thermal properties from given force constants (4 atoms): 2 s on 4 vCPUs (AMD EPYC).", "phonopy, phonon density of states from given force constants (4 atoms): 2 s on 4 vCPUs (AMD EPYC).", "phonopy, phonon dispersion from given force constants (4 atoms): 2 s on 4 vCPUs (AMD EPYC).", "Together these used 73 vCPU-minutes."]}}